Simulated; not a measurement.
{"series": "Permittivity and gap: rutile TiO₂ with 1 Zr for Ti in 8 formula units, as a (hkl) film at 0% biaxial strain", "what_changes": "the film's plane", "about": "These values are gathered from the members' own records, and the series may have further members that aren't given here. A pair of members is compared in the methods that have both. The methods disagree on it if two put it in opposite orders, each by more than any stated margin, and it's otherwise too close to tell if one is within that margin. Signs are counted likewise. A percentage is null where the mean size is within the margin. Agreement between methods doesn't show that they're right.", "quantities": [{"quantity": "1000 over the static permittivity normal to the film", "methods_and_checks": ["DFT in VASP at 0 K, in small ordered cells, from structures that the learned potential PET-MAD proposed. Each functional has its own relaxations. A ferroelectric cell's permittivity is that of one frozen domain. So a dopant or strain that makes it more polar can lower it here, and yet raise it at room temperature, by bringing the Curie point nearer. No such permittivity has a check against measurements. Of the checks against measurements that bear on such cells, r²SCAN+rVV10 passed 1 and missed 4, as the members' records say. It missed the check of changes with doping and alloying. A doped cell is one arrangement in one shape of cell, either of which can decide the sign of a change. Undoped rutile TiO₂ is much too soft here. Its permittivity in r²SCAN+rVV10 is about 270 along a and 440 along c, against a measured 90 and 167 at room temperature, and 115 and 251 at 4 K (Samara and Peercy). So it probably turns polar too readily with strain or dopants. In PBEsol even the stress-free crystal distorts, by its vibration at (½, ½, ¼), which the real one doesn't."], "members": [{"member": "(001)", "r²SCAN+rVV10": 4.1, "PBEsol": 3.2, "LDA": 4.5}, {"member": "(110)", "note": "Its own record lists a doubt.", "r²SCAN+rVV10": 5.9, "PBEsol": 4.5, "LDA": 7.4}], "agreement": {"margin": 0.3, "all methods": {"on_each_member's_sign": {"agree": 2, "disagree": 0}, "on_each_pair's_order": {"agree": 1, "disagree": 0}}, "PBEsol against r²SCAN+rVV10": {"on_each_member's_sign": {"agree": 2, "disagree": 0}, "on_each_pair's_order": {"agree": 1, "disagree": 0}, "mean_difference": -1.15, "mean_absolute_difference_as_percent_of_the_mean_size": 23.0, "mean_absolute_difference_in_changes_between_members_as_percent_of_their_mean_size": 27.8}, "LDA against r²SCAN+rVV10": {"on_each_member's_sign": {"agree": 2, "disagree": 0}, "on_each_pair's_order": {"agree": 1, "disagree": 0}, "mean_difference": 0.95, "mean_absolute_difference_as_percent_of_the_mean_size": 19.0, "mean_absolute_difference_in_changes_between_members_as_percent_of_their_mean_size": 61.1}}}, {"quantity": "1000 over the mean static permittivity", "methods_and_checks": ["DFT in VASP at 0 K, in small ordered cells, from structures that the learned potential PET-MAD proposed. Each functional has its own relaxations. A ferroelectric cell's permittivity is that of one frozen domain. So a dopant or strain that makes it more polar can lower it here, and yet raise it at room temperature, by bringing the Curie point nearer. No such permittivity has a check against measurements. Of the checks against measurements that bear on such cells, r²SCAN+rVV10 passed 1 and missed 4, as the members' records say. It missed the check of changes with doping and alloying. A doped cell is one arrangement in one shape of cell, either of which can decide the sign of a change. Undoped rutile TiO₂ is much too soft here. Its permittivity in r²SCAN+rVV10 is about 270 along a and 440 along c, against a measured 90 and 167 at room temperature, and 115 and 251 at 4 K (Samara and Peercy). So it probably turns polar too readily with strain or dopants. In PBEsol even the stress-free crystal distorts, by its vibration at (½, ½, ¼), which the real one doesn't."], "members": [{"member": "(001)", "r²SCAN+rVV10": 5.3, "PBEsol": 4.3, "LDA": 5.7}, {"member": "(110)", "note": "Its own record lists a doubt.", "r²SCAN+rVV10": 5.3, "PBEsol": 4.2, "LDA": 5.6}], "agreement": {"margin": 0.3, "all methods": {"on_each_member's_sign": {"agree": 2, "disagree": 0}, "on_each_pair's_order": {"agree": 0, "disagree": 0, "too_close_to_tell": 1}}, "PBEsol against r²SCAN+rVV10": {"on_each_member's_sign": {"agree": 2, "disagree": 0}, "on_each_pair's_order": {"agree": 0, "disagree": 0, "too_close_to_tell": 1}, "mean_difference": -1.05, "mean_absolute_difference_as_percent_of_the_mean_size": 19.8, "mean_absolute_difference_in_changes_between_members_as_percent_of_their_mean_size": null}, "LDA against r²SCAN+rVV10": {"on_each_member's_sign": {"agree": 2, "disagree": 0}, "on_each_pair's_order": {"agree": 0, "disagree": 0, "too_close_to_tell": 1}, "mean_difference": 0.35, "mean_absolute_difference_as_percent_of_the_mean_size": 6.6, "mean_absolute_difference_in_changes_between_members_as_percent_of_their_mean_size": null}}}, {"quantity": "the permittivity between fields of ±1 MV/cm normal to the film", "methods_and_checks": ["DFT in VASP at 0 K, in small ordered cells, from structures that the learned potential PET-MAD proposed. Each functional has its own relaxations. Of the checks against measurements that bear on such cells, r²SCAN+rVV10 passed none and missed 1, as the members' records say. A doped cell is one arrangement in one shape of cell, either of which can decide the sign of a change."], "members": [{"member": "(001)", "r²SCAN+rVV10": 213.0, "PBEsol": 250.0, "LDA": 202.0}, {"member": "(110)", "note": "Its own record lists a doubt.", "r²SCAN+rVV10": 140.0, "PBEsol": 152.0, "LDA": 125.0}], "agreement": {"margin": 6.1, "all methods": {"on_each_member's_sign": {"agree": 2, "disagree": 0}, "on_each_pair's_order": {"agree": 1, "disagree": 0}}, "PBEsol against r²SCAN+rVV10": {"on_each_member's_sign": {"agree": 2, "disagree": 0}, "on_each_pair's_order": {"agree": 1, "disagree": 0}, "mean_difference": 24.5, "mean_absolute_difference_as_percent_of_the_mean_size": 13.9, "mean_absolute_difference_in_changes_between_members_as_percent_of_their_mean_size": 34.2}, "LDA against r²SCAN+rVV10": {"on_each_member's_sign": {"agree": 2, "disagree": 0}, "on_each_pair's_order": {"agree": 1, "disagree": 0}, "mean_difference": -13.0, "mean_absolute_difference_as_percent_of_the_mean_size": 7.4, "mean_absolute_difference_in_changes_between_members_as_percent_of_their_mean_size": 5.5}}}, {"quantity": "the gap, in eV", "methods_and_checks": ["DFT in VASP at 0 K, in small ordered cells, from structures that the learned potential PET-MAD proposed. Each functional has its own relaxations, but for the hybrids and any G₀W₀, which are on the r²SCAN+rVV10 structures. Of the checks against measurements that bear on such cells, HSE06 passed 1 and missed none, as the members' records say. A doped cell is one arrangement in one shape of cell, either of which can decide the sign of a change."], "members": [{"member": "(001)", "r²SCAN+rVV10": 2.34, "PBEsol": 1.99, "LDA": 1.94, "HSE06": 3.53, "dielectric-dependent hybrid": 3.23}, {"member": "(110)", "note": "Its own record lists a doubt.", "r²SCAN+rVV10": 2.34, "PBEsol": 1.99, "LDA": 1.94, "HSE06": 3.53, "dielectric-dependent hybrid": 3.23}], "agreement": {"margin": 0.02, "all methods": {"on_each_member's_sign": {"agree": 2, "disagree": 0}, "on_each_pair's_order": {"agree": 0, "disagree": 0, "too_close_to_tell": 1}}, "PBEsol against r²SCAN+rVV10": {"on_each_member's_sign": {"agree": 2, "disagree": 0}, "on_each_pair's_order": {"agree": 0, "disagree": 0, "too_close_to_tell": 1}, "mean_difference": -0.35, "mean_absolute_difference_as_percent_of_the_mean_size": 15.0, "mean_absolute_difference_in_changes_between_members_as_percent_of_their_mean_size": null}, "LDA against r²SCAN+rVV10": {"on_each_member's_sign": {"agree": 2, "disagree": 0}, "on_each_pair's_order": {"agree": 0, "disagree": 0, "too_close_to_tell": 1}, "mean_difference": -0.4, "mean_absolute_difference_as_percent_of_the_mean_size": 17.1, "mean_absolute_difference_in_changes_between_members_as_percent_of_their_mean_size": null}, "HSE06 against r²SCAN+rVV10": {"on_each_member's_sign": {"agree": 2, "disagree": 0}, "on_each_pair's_order": {"agree": 0, "disagree": 0, "too_close_to_tell": 1}, "mean_difference": 1.19, "mean_absolute_difference_as_percent_of_the_mean_size": 50.9, "mean_absolute_difference_in_changes_between_members_as_percent_of_their_mean_size": null}, "dielectric-dependent hybrid against r²SCAN+rVV10": {"on_each_member's_sign": {"agree": 2, "disagree": 0}, "on_each_pair's_order": {"agree": 0, "disagree": 0, "too_close_to_tell": 1}, "mean_difference": 0.89, "mean_absolute_difference_as_percent_of_the_mean_size": 38.0, "mean_absolute_difference_in_changes_between_members_as_percent_of_their_mean_size": null}}}]}